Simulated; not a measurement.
{"formula": "CsCl4", "space_group": "P2_1/c", "property": "electric field gradients and quadrupole couplings", "method": {"name": "r²SCAN+rVV10", "program": "dft", "known_error": "In our tests on 74 crystals, 83 quadrupole couplings of various elements lay typically 10% from the measured ones, and within 25% four times in five, though small ones can be far off."}, "notes": ["The gradients are for atoms at rest. Vzz is the tensor's principal value of largest size. A coupling is the size of eQVzz/h, for the isotope's tabulated quadrupole moment Q (Stone, IAEA, INDC(NDS)-0833, 2021). A site's number counts its element's sites in the structure's order.", "The remaining notes are on the crystal's structure and ground state.", "DFT overbinds the Cl₃⁻ ion. In our test of the free ion, Cl⁻ and Cl₂ bind by 1.07 eV in CCSD(T), but by 1.50 in r²SCAN and 1.29 in HSE06. So a crystal that holds it can seem more stable than it is, by about that difference for each ion. In our tests on three salts of Br₃⁻ and I₃⁻, which are measured from the solid halogens, r²SCAN and HSE06 differed by under 0.1 eV, against 0.6 to 0.7 for those of F₃⁻.", "The gap of a halide in r²SCAN+rVV10 is typically 25 to 35% too narrow, by our tests."], "values": {"sites": {"Cs": {"Vzz_1e21_V_per_m2": 2.37, "asymmetry": 0.59, "isotope": "133Cs", "quadrupole_coupling_size_MHz": 0.196, "highest_NQR_line_MHz": 0.041}, "Cl1": {"Vzz_1e21_V_per_m2": 49.6, "asymmetry": 0.03, "Vzz_axis": "towards a neighbouring Cl", "isotope": "35Cl", "quadrupole_coupling_size_MHz": 98.0, "highest_NQR_line_MHz": 49.0}, "Cl2": {"Vzz_1e21_V_per_m2": 17.9, "asymmetry": 0.51, "Vzz_axis": "towards a neighbouring Cl", "isotope": "35Cl", "quadrupole_coupling_size_MHz": 35.3, "highest_NQR_line_MHz": 18.4}, "Cl3": {"Vzz_1e21_V_per_m2": 57.7, "asymmetry": 0.01, "Vzz_axis": "towards a neighbouring Cl", "isotope": "35Cl", "quadrupole_coupling_size_MHz": 114, "highest_NQR_line_MHz": 57.0}, "Cl4": {"Vzz_1e21_V_per_m2": 33.2, "asymmetry": 0.03, "Vzz_axis": "towards a neighbouring Cl", "isotope": "35Cl", "quadrupole_coupling_size_MHz": 65.6, "highest_NQR_line_MHz": 32.8}}}, "structure": {"cell": {"a": 8.849, "b": 7.517, "c": 10.198, "beta": 114.35}, "sites": [["Cs", "4e", 0.2215, 0.1428, 0.3052], ["Cl", "4e", 0.0507, 0.6261, 0.9985], ["Cl", "4e", 0.1792, 0.5431, 0.4631], ["Cl", "4e", 0.3704, 0.7027, 0.3952], ["Cl", "4e", 0.4627, 0.1341, 0.6703]], "relaxed_in": "r²SCAN+rVV10", "starting_structure": "a guess, made by putting other elements into another crystal's structure, and relaxing or resizing it with learned potentials"}, "ground_state": {"method": "r²SCAN+rVV10", "program": "dft", "energy_above_hull_meV_per_atom": 1, "magnetic_order": "none"}, "notes_on_the_results": {"notes": ["By Löwdin's projections, Cl1's p orbital along the axis of Vzz holds 1.14 electrons, and the two across it 1.93 each on average; Cl3's p orbital along the axis of Vzz holds 1.06 electrons, and the two across it 1.95 each on average; Cl4's p orbital along the axis of Vzz holds 1.36 electrons, and the two across it 1.91 each on average. These counts move charge from anions to cations, so they compare only between sites with like neighbours, and to about 0.03 electron. In our tests such counts followed large changes of a gradient, but not always those of about 10%."]}, "run_times": {"this_property": ["r²SCAN+rVV10 single point with electric field gradients (20 atoms, 72 k-points): 24 s on 16 vCPUs (Intel Xeon).", "r²SCAN+rVV10 single point (20 atoms, 72 k-points): 33 s on 16 vCPUs (Intel Xeon).", "Together these used 15 vCPU-minutes."]}}